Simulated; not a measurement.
{"property": "segregation of a dopant, solute or vacancy to a planar fault", "host": "Hf", "host_structure": "hcp", "fault": "I2 stacking fault on (0 0 0 1)", "guest": "Cr on a site of Hf", "series": ["Guests on sites of Hf at the I2 stacking fault on (0 0 0 1) in hcp Hf"], "definition": "A segregation energy is that of the cell with the guest at a site, less that with it at the reference, 11.4 Å from the fault's middle. A negative one means that the fault binds the guest.", "method": "r²SCAN, with plane waves and PAW, in a fixed periodic cell of 120 sites, in which the faults lie 25 Å apart and the guest 11.1 Å from its images. The learned potential PET-MAD, which knows no charge, relaxed 12 starts, with the guest or its neighbours pushed off each site. r²SCAN relaxed every atom, from each ideal site and from a form off it, keeping each start's symmetry. The plane waves faded out smoothly about a cutoff of 480 eV, with Gaussian smearing of 0.2 eV, and energies are taken to zero width. It was relaxed on 3×3×1 k-points, and its energy is on 6×6×2. The DFT code's search for lower electronic states ran on each final structure, on the coarser mesh, and included magnetic ones. PBEsol and RPBE repeated the main sites as single points on r²SCAN's structures, at 390 and 390 eV. The structures were scaled by 0.989 for PBEsol and 1.012 for RPBE, which brings the pure host to that functional's own volume. There is no spin–orbit coupling, and no vibration or temperature. Neighbours are listed out to 3.81 Å, or to 1.22 times the nearest one's distance if that is more.", "known_errors": "No segregation energy has been checked directly. The changes that they imply in an intrinsic fault's energy missed their check against four measured alloys of Cu and Ag, with 5 to 10% of solute: all fell, as measured, but the median error was 75% (8 mJ/m²), and the three of Cu fell too far. Wider or longer cells, or denser k-meshes, moved the energies of ten substitutional solutes in nonmagnetic elemental metals by 0.005 eV (5%) on average, and at most by 0.02. Larger cells weren't tried in compounds. A search with three times the starts and no symmetry changed one of 13 cases drawn at random, none of them an interstitial, by over 0.01 eV. That was Ni in TiN, by 0.06, which can leave its site in several directions. A metal's expansion is an estimate, corrected by the finer mesh's stress and a guessed stiffness, and can differ by 0.05 Å from its relaxed structure's.", "segregation_energy_on_the_site_nearest_the_fault's_middle_eV": {"r2SCAN": -0.072, "PBEsol": -0.018, "RPBE": -0.038}, "agreement": "The methods agree on the sign. They span 0.054, or 127% of their mean size.", "lowest_site_near_the_fault": {"height_ang": -3.83, "segregation_energy_eV": {"r2SCAN": -0.135, "PBEsol": -0.112, "RPBE": -0.097}}, "sites": [{"height_ang": -1.28, "segregation_energy_eV": {"r2SCAN": -0.072, "PBEsol": -0.018, "RPBE": -0.038}, "r2SCAN": {"without_the_guest": {"stacking": "cubic", "neighbours_ang": "3 Hf at 3.144, 3 Hf at 3.160, 6 Hf at 3.199"}, "neighbours_ang": "3 Hf at 3.124, 3 Hf at 3.139, 6 Hf at 3.192", "move_off_the_site_ang": 0.03, "moment_muB": 3.65, "segregation_on_the_coarser_mesh_eV": -0.042}}, {"height_ang": -3.83, "segregation_energy_eV": {"r2SCAN": -0.135, "PBEsol": -0.112, "RPBE": -0.097}, "r2SCAN": {"without_the_guest": {"stacking": "hexagonal", "neighbours_ang": "3 Hf at 3.137, 3 Hf at 3.144, 6 Hf at 3.199"}, "neighbours_ang": "3 Hf at 3.074, 3 Hf at 3.119, 6 Hf at 3.190", "move_off_the_site_ang": 0.03, "moment_muB": 3.6, "segregation_on_the_coarser_mesh_eV": -0.118}}, {"height_ang": -8.88, "segregation_energy_eV": {"r2SCAN": 0.006}, "r2SCAN": {"without_the_guest": {"stacking": "hexagonal", "neighbours_ang": "3 Hf at 3.123, 3 Hf at 3.130, 6 Hf at 3.199"}, "neighbours_ang": "3 Hf at 3.081, 3 Hf at 3.095, 6 Hf at 3.181", "move_off_the_site_ang": 0.0, "moment_muB": 3.57, "segregation_on_the_coarser_mesh_eV": 0.004}}, {"height_ang": -11.41, "role": "the reference", "stands_at_eV": 0.0, "r2SCAN": {"without_the_guest": {"stacking": "hexagonal", "neighbours_ang": "3 Hf at 3.125, 3 Hf at 3.130, 6 Hf at 3.199"}, "neighbours_ang": "6 Hf at 3.088, 6 Hf at 3.179", "move_off_the_site_ang": 0.0, "moment_muB": 3.57}}], "change_in_the_fault's_energy_for_each_percent_of_those_sites_mJ_per_m2": {"about": "It's an estimate for dilute guests spread at random, with no segregation. One part sums the energies on the 4 atomic planes of Hf nearest the fault, and is uncertain by about 0.4, from the reference alone. The other is from the fault's own stress, as each per cent changes the lattice by −0.087%, taken as alike along all axes.", "r2SCAN": -8.4, "its_parts": {"from_the_sites": -7.5, "from_the_lattice": -0.9}}, "relaxation_volume_at_the_reference_from_the_cell's_pressure_r2SCAN_ang3": -5.9, "clean_fault_r2SCAN": {"energy_mJ_per_m2": 346, "expansion_along_the_normal_ang": 0.1, "volume_for_each_site_ang3": 22.45}, "perfect_crystal_r2SCAN": {"space_group": "P6_3/mmc (194)", "unstrained_cell_to_which_the_indices_refer": {"a_ang": 3.198, "b_ang": 3.198, "c_ang": 5.047, "alpha": 90.0, "beta": 90.0, "gamma": 120.0}, "bulk_modulus_at_fixed_shape_and_sites_GPa": 110}, "structures_r2SCAN": {"about": "The atoms are those nearest the guest, in Å from it, with z along the fault's normal.", "cell_ang": [[9.596, -5.54, 0.0], [0.0, 11.08, 0.0], [-1.599, -0.923, 25.337]], "at_a_height_of_-1.28_ang": ["Cr 0.000 0.000 0.000", "Hf -1.592 0.919 2.524", "Hf 0.001 -1.840 2.524", "Hf 1.596 0.921 2.524", "Hf -1.573 -0.909 -2.560", "Hf 0.001 1.816 -2.560", "Hf 1.574 -0.909 -2.560", "Hf 1.596 2.763 -0.032", "Hf 3.191 0.000 -0.032", "Hf -1.595 -2.765 -0.033", "Hf -3.191 0.000 -0.033", "Hf -1.597 2.763 -0.033", "Hf 1.595 -2.767 -0.033", "Hf 0.001 3.721 2.551", "Hf -3.222 -1.861 2.551", "Hf 3.224 -1.861 2.551", "Hf -3.217 1.858 -2.585", "Hf 0.001 -3.717 -2.585", "Hf 3.220 1.858 -2.585", "Hf 0.000 -0.001 -5.064", "Hf 0.000 1.842 5.058", "Hf -1.597 -0.923 5.058", "Hf 1.597 -0.922 5.058", "Hf -4.780 0.910 2.530", "Hf -1.601 -4.595 2.530", "Hf -3.178 3.686 2.530", "Hf 1.603 -4.596 2.530", "Hf -1.594 4.610 -2.560", "Hf 4.791 -0.924 -2.560", "Hf 3.196 -3.686 -2.560"], "at_the_reference": ["Cr 0.000 0.000 0.000", "Hf -1.577 -0.911 -2.493", "Hf 1.577 -0.911 -2.493", "Hf 0.000 1.821 -2.493", "Hf -1.579 -0.911 2.495", "Hf 1.579 -0.911 2.495", "Hf 0.001 1.823 2.495", "Hf 1.619 2.735 -0.004", "Hf 3.178 0.034 -0.004", "Hf -1.560 -2.771 -0.004", "Hf 1.558 -2.772 -0.004", "Hf -3.180 0.035 -0.004", "Hf -1.622 2.736 -0.004", "Hf 3.217 1.857 -2.532", "Hf 0.000 -3.713 2.533", "Hf 0.000 -3.714 -2.532", "Hf -3.216 1.857 2.533", "Hf -3.216 1.857 -2.532", "Hf 3.217 1.857 2.533", "Hf -0.001 -0.001 4.991", "Hf -0.001 -0.001 -4.999", "Hf 3.184 -3.687 -2.515", "Hf -1.602 4.601 -2.515", "Hf -4.785 -0.913 2.517", "Hf -3.184 -3.688 2.517", "Hf 4.786 -0.914 -2.514", "Hf 1.602 4.601 -2.514", "Hf 3.184 -3.688 2.517", "Hf -1.601 4.602 2.517", "Hf -0.002 5.518 -0.004"]}, "run_times": ["r²SCAN relaxation of the perfect crystal, in the DFT code (2 atoms): 20 s on 8 vCPUs (AMD EPYC).", "r²SCAN relaxation of a fault, with single points of it and of the perfect crystal, in the DFT code (10 atoms): 717 s on 16 vCPUs (Intel Xeon).", "a search of a guest's sites and forms on the learned potential PET-MAD (120 atoms): 40 s on 16 vCPUs (AMD EPYC).", "r²SCAN runs of the wide cell without a guest, in the DFT code, 2 runs (120 atoms): 583 to 1,050 s each on 16 vCPUs (Intel Xeon).", "r²SCAN relaxation and single point of a guest at one site, in the DFT code, 8 runs (120 atoms): 108 to 155 s each on one H100.", "PBEsol search for the perfect crystal's volume, in the DFT code (2 atoms): 12 s on 8 vCPUs (Intel Xeon).", "PBEsol single points on r²SCAN's structures, in the DFT code, 3 runs (120 atoms): 50 to 62 s each on one H100.", "RPBE search for the perfect crystal's volume, in the DFT code (2 atoms): 15 s on 8 vCPUs (Intel Xeon).", "RPBE single points on r²SCAN's structures, in the DFT code, 3 runs (120 atoms): 53 to 68 s each on one H100."]}